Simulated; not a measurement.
{"formula": "K3GdGe3O8(OH)2", "space_group": "Pnma", "property": "magnetic ordering temperature, exchange couplings and magnons", "method": {"name": "r²SCAN fit to collinear orders' energies, with a classical Monte Carlo", "program": "The DFT code and UppASD 6.0.2", "known_error": "Our tests had too few crystals with such spins to give its error."}, "notes": ["These values belong to the calculated collinear order, which may well not be the real one, and another order would have others.", "The couplings are from the energies of collinear orders, with the relaxed crystal held. 13 runs were made, in cells of up to 152 atoms. The k-meshes have 6 to 8 points.", "The remaining notes are on the crystal's structure and ground state.", "The gap in r²SCAN is typically 20 to 30% too narrow, by our tests.", "r²SCAN can choose the wrong magnetic order, or give one to a crystal that really has none."], "caution": "The crystal's structure or ground state is in some doubt; see the notes after the results.", "structure": {"cell": {"a": 13.74, "b": 13.639, "c": 6.081}, "sites": [["K", "4c", 0.1292, 0.25, 0.078], ["K", "8d", 0.132, 0.0188, 0.4141], ["Gd", "4c", 0.4573, 0.25, 0.9166], ["Ge", "4c", 0.2449, 0.25, 0.5865], ["Ge", "8d", 0.0993, 0.5981, 0.9124], ["O", "4c", 0.1203, 0.25, 0.5727], ["O", "4c", 0.2954, 0.25, 0.8443], ["O", "8d", 0.0323, 0.6289, 0.1443], ["O", "8d", 0.0403, 0.6251, 0.6696], ["O", "8d", 0.1314, 0.0295, 0.917], ["O", "8d", 0.2189, 0.6472, 0.9226], ["H", "8d", 0.0715, 0.0688, 0.8851]], "relaxed_in": "r²SCAN", "starting_structure": "a measured one from the Crystallography Open Database"}, "values": {"curie_temperature_K": null}, "ground_state": {"method": "r²SCAN", "program": "dft", "energy_above_hull_meV_per_atom": 0, "magnetic_order": "ferromagnetic", "kind_of_order_is_decided_in_this_method": false}, "notes_on_the_results": {"notes": ["They are fitted to E = −Σ J e·e over pairs of unit vectors, so a positive J favours parallel spins. There are 6 couplings, out to 9.4 Å, which take in those of longer bonds. The fit misses the energies by 0.00 meV per spin, where those energies span 0.03 meV per spin. The spins are Gd 7.0 μB, by the orders' net moments.", "No coupling reaches 0.01 meV, so its spins are as good as free, and there are no values.", "The remaining notes are on the crystal's structure and ground state.", "The magnetic order is undecided, since the lowest states are too close to rank with confidence."]}, "run_times": {"this_property": ["r²SCAN single point, 13 runs (spin-polarised): from 39 s (76 atoms, 8 k-points) to 2.0 min (152 atoms, 6 k-points) on 16 vCPUs (Intel Xeon), summing to 17 min."]}}